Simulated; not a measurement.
{"formula": "Sr4Au3Sn", "space_group": "Pmm2", "property": "electric field gradients and quadrupole couplings", "method": {"name": "r²SCAN", "program": "dft", "known_error": "These runs use's own PAW data, which differ from the ground state's."}, "notes": ["The gradients are for atoms at rest. Vzz is the tensor's principal value of largest size. A coupling is the size of eQVzz/h, for the isotope's tabulated quadrupole moment Q (Stone, IAEA, INDC(NDS)-0833, 2021). A site's number counts its element's sites in the structure's order.", "Spin–orbit coupling is left out, which can move the gradients at and beside Au and Sn. In our tests it moved some heavy elements' by next to nothing, and Bi's in Bi₂Se₃ by over half."], "caution": "Some of these results are doubtful; see the notes after them.", "structure": {"cell": {"a": 4.331, "b": 4.812, "c": 11.834}, "sites": [["Sr", "1a", 0, 0, 0], ["Sr", "1b", 0, 0.5, 0.2873], ["Sr", "1c", 0.5, 0, 0.5014], ["Sr", "1d", 0.5, 0.5, 0.7747], ["Au", "1a", 0, 0, 0.7126], ["Au", "1b", 0, 0.5, 0.567], ["Au", "1c", 0.5, 0, 0.2208], ["Sn", "1d", 0.5, 0.5, 0.0669]], "relaxed_in": "r²SCAN", "starting_structure": "a calculated one from the Alexandria database"}, "values": {"sites": {"Sr1": {"Vzz_1e21_V_per_m2": 4.07, "asymmetry": 0.26, "isotope": "87Sr", "quadrupole_coupling_size_MHz": 30.0, "highest_NQR_line_MHz": 4.97}, "Sr2": {"Vzz_1e21_V_per_m2": 0.85, "asymmetry": 0.5, "isotope": "87Sr", "quadrupole_coupling_size_MHz": 6.24, "highest_NQR_line_MHz": 1.02}, "Sr3": {"Vzz_1e21_V_per_m2": 1.97, "asymmetry": 0.7, "isotope": "87Sr", "quadrupole_coupling_size_MHz": 14.5, "highest_NQR_line_MHz": 2.32}, "Sr4": {"Vzz_1e21_V_per_m2": -1.32, "asymmetry": 0.63, "isotope": "87Sr", "quadrupole_coupling_size_MHz": 9.77, "highest_NQR_line_MHz": 1.57}, "Au1": {"Vzz_1e21_V_per_m2": 13.2, "asymmetry": 0.78, "Vzz_axis": "along a", "isotope": "197Au", "quadrupole_coupling_size_MHz": 174, "highest_NQR_line_MHz": 95.4}, "Au2": {"Vzz_1e21_V_per_m2": 12.8, "asymmetry": 0.82, "Vzz_axis": "along a", "isotope": "197Au", "quadrupole_coupling_size_MHz": 169, "highest_NQR_line_MHz": 93.7}, "Au3": {"Vzz_1e21_V_per_m2": 32.6, "asymmetry": 0.22, "Vzz_axis": "along a", "isotope": "197Au", "quadrupole_coupling_size_MHz": 431, "highest_NQR_line_MHz": 217}, "Sn": {"Vzz_1e21_V_per_m2": 6.67, "asymmetry": 0.46}}}, "ground_state": {"method": "r²SCAN", "program": "dft", "energy_above_hull_meV_per_atom": 52, "magnetic_order": "none"}, "notes_on_the_results": {"notes": ["By Löwdin's projections in the DFT code, Au1's d orbitals hold 9.73 electrons, and dxy + dx²−y² − (dxz + dyz)/2 − dz² is 0.00, with z along the axis of Vzz; Au2's d orbitals hold 9.72 electrons, and dxy + dx²−y² − (dxz + dyz)/2 − dz² is −0.01, with z along the axis of Vzz; Au3's d orbitals hold 9.68 electrons, and dxy + dx²−y² − (dxz + dyz)/2 − dz² is −0.02, with z along the axis of Vzz. These counts move charge from anions to cations, so they compare only between sites with like neighbours, and to about 0.03 electron. A positive imbalance makes Vzz more positive, but uneven p orbitals, which aren't counted, often outweigh it.", "The gradient at Au1, Au2 and Au3 is less sure than the known error says. Those of linear gold(I) were 11 to 38% too small, and those of square-planar gold(III) up to 1.9 mm/s off, most of all where the measured one is near zero.", "At Sr1, Sr2, Sr3, Sr4 and Sn, a coarser mesh of k-points may change the gradient by up to a quarter, or by 0.04 × 10²¹ V/m² where it is small.", "Where the asymmetry is near 1, Vzz's sign and axis say little."]}, "run_times": {"this_property": ["r²SCAN single point with electric field gradients (8 atoms, 1,560 k-points): 4.3 min on 4 vCPUs (Intel Xeon).", "r²SCAN single point with electric field gradients on a coarser k-mesh as a check (8 atoms, 792 k-points): 96 s on 4 vCPUs (Intel Xeon).", "r²SCAN single point (8 atoms, 336 k-points): 50 s on 4 vCPUs (AMD EPYC).", "Together these used 27 vCPU-minutes."]}}